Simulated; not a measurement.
{"formula": "Pd3BiSb", "space_group": "C2/m", "property": "band gap", "method": {"name": "HSE06, without phonons or spin–orbit coupling, but for the values that name the coupling", "program": "dft", "known_error": "In our tests HSE06 closed several narrow gaps, of up to 0.3 eV, and an optical one of 0.75 eV. A zero can also be false where the real crystal has a lower symmetry."}, "values": {"band_gap_eV": 0.0, "band_gap_with_spin_orbit_eV": 0.0}, "structure": {"cell": {"a": 10.348, "b": 6.011, "c": 6.565, "beta": 106.45}, "sites": [["Pd", "4i", 0.0553, 0, 0.3152], ["Pd", "8j", 0.1872, 0.2556, 0.6756], ["Bi", "4i", 0.4396, 0, 0.7163], ["Sb", "4i", 0.17, 0, -0.0001]], "relaxed_in": "r²SCAN", "starting_structure": "a calculated one from the Alexandria database"}, "ground_state": {"method": "r²SCAN", "program": "dft", "energy_above_hull_meV_per_atom": 83, "band_gap_eV": 0.0, "band_gap_with_spin_orbit_eV": 0.0, "magnetic_order": "none"}, "notes_on_the_results": {"notes": ["When HSE06 is made self-consistent with spin–orbit coupling, there is still no gap."]}, "run_times": {"this_property": ["HSE06 single point with band energies (10 atoms, 72 k-points, bands at 8 k-points): 28 s on 16 vCPUs (AMD EPYC).", "r²SCAN+SOC single point with band energies (10 atoms, 144 k-points, with a search for the band edges over many further k-points): 54 s on 16 vCPUs (Intel Xeon).", "HSE06+SOC single point with band energies (10 atoms, 72 k-points, bands at 3 k-points): 3.6 min on 32 vCPUs (Intel Xeon).", "Together these used 2.3 vCPU-hours."]}}